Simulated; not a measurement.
{"formula": "TiRhAu", "space_group": "Cmcm", "property": "relaxed structure and formation energy", "method": {"name": "r²SCAN", "program": "our DFT code", "known_error": "On alloys and other crystals with few anions or none in our tests, it missed measured formation enthalpies by 0.05 eV per atom and volumes by 1.5% on average. Its competing phases and elements may have used any of our builds. Put on one zero, their energies agreed within 0.13 meV per atom in nine of ten, but about one magnetic run in fifty ended in another state."}, "notes": ["A learned potential took the relaxation's first steps, and DFT finished it. No distortion of lower symmetry was looked for, except any that an order of spins or orbitals brings, so the crystal may be unstable against one.", "The values with spin–orbit coupling rest on a further run, with no atom moved. All the others leave it out. In our tests on six compounds, our DFT code and VASP differed by 0.01 eV per atom on average in the coupling's effect on the formation energy.", "The hull is built from a list of measured and predicted phases of these elements, in the same method. Most of those were relaxed by a learned potential and then loosely by DFT, which in a few left the potential's cell as it was.", "In our tests the cohesive energies of 22 transition metals missed by 0.4 eV per atom on average, and a compound carries its elements' errors in proportion.", "The states at the Fermi level are averaged over about 0.1 eV.", "The formation energy is relative to ω-Ti (lower in r²SCAN than its usual form), fcc Rh and fcc Au.", "Our list of phases has no other structure of this formula, so none was compared."], "values": {"formation_energy_eV_per_atom": -0.605, "energy_above_hull_meV_per_atom": 42, "cohesive_energy_eV_per_atom": 5.12, "band_gap_eV": 0.0, "states_at_fermi_level_per_eV_per_atom": 0.58, "unenhanced_sommerfeld_coefficient_mJ_per_K2_per_mol_of_atoms": 1.38, "density_g_per_cm3": 12.24, "volume_Å3_per_atom": 15.73, "magnetic_order": "none", "formation_energy_with_spin_orbit_eV_per_atom": -0.625, "band_gap_with_spin_orbit_eV": 0.0, "states_at_fermi_level_with_spin_orbit_per_eV_per_atom": 0.58, "dimensions_of_bonding": 3, "is_polar": false, "nearest_neighbours_Å": {"Ti–Rh": 2.52, "Au–Au": 2.77}, "neighbours": {"Ti": "4 Rh (2 at 2.52 and 2 at 2.64 Å), 6 Au (4 at 2.84 and 2 at 2.98 Å) and 2 Ti at 3.39 Å", "Rh": "4 Ti (2 at 2.52 and 2 at 2.64 Å), 4 Rh at 2.81 Å and 4 Au (2 at 2.83 and 2 at 2.90 Å) [cuboctahedron]", "Au": "2 Au at 2.77 Å, 4 Rh (2 at 2.83 and 2 at 2.90 Å) and 6 Ti (4 at 2.84 and 2 at 2.98 Å) [cuboctahedron]"}, "lowest_mixture_of_other_formulas": [{"formula": "Ti3Rh5", "space_group": "Pbam", "share_of_atoms": 0.444, "formation_energy_eV_per_atom": -0.838, "structure_is_from": "the Materials Project"}, {"formula": "TiAu2", "space_group": "Cmcm", "share_of_atoms": 0.333, "formation_energy_eV_per_atom": -0.489, "structure_is_from": "our own calculations"}, {"formula": "TiRhAu2", "space_group": "P4/nmm", "share_of_atoms": 0.222, "formation_energy_eV_per_atom": -0.501, "structure_is_from": "Alexandria"}], "energy_above_that_mixture_meV_per_atom": 42}, "structure": {"cell": {"a": 3.835, "b": 11.97, "c": 4.112}, "sites": [["Ti", "4c", 0, 0.1126, 0.25], ["Rh", "4c", 0, 0.7488, 0.25], ["Au", "4c", 0, 0.4223, 0.25]], "relaxed_in": "r²SCAN", "before_relaxation": {"source": "a calculated one from the Alexandria database", "space_group": "Cmcm", "cell": {"a": 3.892, "b": 12.016, "c": 4.136}, "sites": [["Ti", "4c", 0, 0.1125, 0.25], ["Rh", "4c", 0, 0.7486, 0.25], ["Au", "4c", 0, 0.422, 0.25]]}}, "notes_on_the_results": {"notes": ["No lower state came from starting with parallel or opposed spins."]}, "run_times": {"relaxation_and_ground_state": ["The learned potential PET-MAD, first guess at the structure, which DFT may not use (6 atoms): 9 s on 4 vCPUs (Intel Xeon).", "Our DFT code, r²SCAN single point, 11 runs: from 8 s (6 atoms, 324 k-points, light settings) to 46 s (12 atoms, 210 k-points, spin-polarised, light settings) on 4 vCPUs (Intel Xeon), summing to 3.8 min.", "Our DFT code, r²SCAN single point, 2 runs (12 atoms, 270 k-points, spin-polarised, light settings): 7 to 8 s each on 16 vCPUs (AMD EPYC).", "Our DFT code, r²SCAN relaxation (6 atoms, 400 k-points, 6 steps): 30 s on 4 vCPUs (Intel Xeon).", "Our DFT code, r²SCAN relaxation (6 atoms, 900 k-points, 6 steps): 6 s on 16 vCPUs (AMD EPYC).", "Our DFT code, r²SCAN single point with band energies (6 atoms, 480 k-points, bands at 358 k-points): 14 s on 16 vCPUs (Intel Xeon).", "Our DFT code, r²SCAN single point with density of states (6 atoms, 300 k-points, 2,400-point k-mesh for the density of states): 22 s on 4 vCPUs (Intel Xeon).", "Our DFT code, r²SCAN+SOC single point with density of states (6 atoms, 300 k-points, 2,400-point k-mesh for the density of states): 12 s on 16 vCPUs (AMD EPYC).", "Together these used 32 vCPU-minutes."]}}